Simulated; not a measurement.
{"formula": "Cu3TaTe3S", "space_group": "R3m", "property": "Bader charges", "method": {"name": "r²SCAN+rVV10, with Bader's analysis of the density", "program": "our DFT code", "known_error": "In our tests on over 100 crystals, our DFT code's and VASP's mean charges of an element differed by 0.01 e in the median, and by about 0.3 e at most, in perchlorates, where our DFT code's match a calculation with all the electrons."}, "notes": ["A Bader charge is not an oxidation state: in a salt it's usually smaller, and in an alloy it also counts how the atoms share the space.", "Our own script averages the atoms' charges, and gives any maximum of the density on a bond between two like atoms of a non-metal or metalloid to those atoms.", "The values leave out spin–orbit coupling.", "The remaining notes are on the crystal's structure and ground state.", "r²SCAN+rVV10 puts Cu's and Ag's filled d levels too high, so such a compound's gap is typically 0.6 to 1.1 eV too narrow, and can close."], "values": {"mean_charges_e": {"Cu": 0.22, "Ta": 1.5, "Te": -0.44, "S": -0.85}, "mean_basin_volumes_Å3": {"Cu": 15.5, "Ta": 15.4, "Te": 35.5, "S": 26.6}}, "structure": {"cell": {"a": 8.12, "c": 10.245}, "sites": [["Cu", "9b", 0.161, 0.839, 0], ["Ta", "3a", 0, 0, 0.1705], ["Te", "9b", 0.1776, 0.8224, 0.2544], ["S", "3a", 0, 0, 0.9452]], "relaxed_in": "r²SCAN+rVV10", "starting_structure": "a calculated one, made by putting other elements into a structure from the Materials Project or the Crystallography Open Database and relaxing it with the learned potential PET-OMat"}, "ground_state": {"method": "r²SCAN+rVV10", "program": "our DFT code", "energy_above_hull_meV_per_atom": 18, "magnetic_order": "none"}, "run_times": {"this_property": ["Our DFT code, r²SCAN+rVV10 single point with Bader charges (8 atoms, 256 k-points): 27 s on 4 vCPUs (AMD EPYC)."]}}